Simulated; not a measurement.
{"formula": "Co2Si", "space_group": "Pnma", "property": "relaxed structure and ground state", "method": {"name": "rVV10", "program": "VASP 6.6.1", "in_general": "The crystal is relaxed with density functional theory in VASP, a plane-wave PAW code, using rVV10, a nonlocal van der Waals functional, with spin. DFT starts from a learned potential's guess (PET-MAD or PET-OMat) where that lies near the starting structure, and from the starting structure too where the guess goes far. A few collinear magnetic orders are tried wherever a moment survives, and the relaxation keeps the starting symmetry unless such an order lowers it. All this is at 0 K, for perfectly ordered crystals, without zero-point energy, spin–orbit coupling or a Hubbard U. VASP gives the energies, forces and stresses, and our own optimiser moves the atoms and the cell, with the stress corrected for the finite cutoff.", "caveats": ["This functional's exchange is a GGA's, which makes a magnetic insulator's gap far too narrow, or closes it. In our test rev-vdW-DF2 gave NiCl₂ 1.0 eV, where HSE06 gave 4.2."]}, "notes": ["This functional's exchange is a GGA's, which makes a magnetic insulator's gap far too narrow, or closes it. In our test rev-vdW-DF2 gave NiCl₂ 1.0 eV, where HSE06 gave 4.2."], "values": {"volume_Å3_per_atom": 10.77, "density_g_per_cm3": 7.5, "formation_energy_eV_per_atom": -0.374, "band_gap_eV": 0.0, "magnetic_order": "ferromagnetic", "net_spin_moment_μB_per_formula_unit": 0.59, "largest_atomic_spin_moment_μB": 0.42}, "structure": {"cell": {"a": 4.904, "b": 3.728, "c": 7.071}, "sites": [["Co", "4c", 0.0368, 0.25, 0.2176], ["Co", "4c", 0.1734, 0.25, 0.5646], ["Si", "4c", 0.2025, 0.25, 0.8941]], "relaxed_in": "rVV10", "starting_structure": "a measured one from the Crystallography Open Database", "before_relaxation": {"space_group": "Pnma", "cell": {"a": 4.918, "b": 3.738, "c": 7.109}, "sites": [["Co", "4c", 0.038, 0.25, 0.218], ["Co", "4c", 0.174, 0.25, 0.562], ["Si", "4c", 0.202, 0.25, 0.889]]}}, "measured": ["Measured at an unlisted temperature: a = 4.918 Å, b = 3.738 Å and c = 7.109 Å (Wyckoff, Crystal Structures, volume 1, 1963; COD 9009209). The relaxed volume is 1.1% smaller. In the measured cell, the relaxed fractional coordinates put every atom within 0.04 Å of its measured place."], "notes_on_the_results": {"notes": ["Relaxed Co₂Si: space group Pnma, 12 atoms in the primitive cell, 10.77 Å³ per atom, 7.50 g/cm³", "Neighbours: Co1 has 5 Si (2 at 2.34, 1 at 2.43 and 2 at 2.58 Å) and 8 Co at 2.49 to 2.67 Å. Co2 has 5 Si (2 at 2.30, 2 at 2.33 and 1 at 2.61 Å) and 8 Co at 2.54 to 2.68 Å. Si has 10 Co at 2.30 to 2.61 Å. The shortest Si–Si distance is 3.11 Å.", "Formation energy: −0.374 eV per atom, from ferromagnetic hcp Co (space group P6_3/mmc) and Si (space group Fd-3m).", "Magnetism: undecided, since the lowest states are too close to rank with confidence. One has opposed spins and no net moment, and the results here are for another, which is ferromagnetic, with a net moment of 0.59 μB per formula unit (μ₀M = 0.211 T). The moments within atomic spheres, whose radii are about 0.4 of each atom's shortest bond and so grow with it, are Co1 0.42, Co2 0.24 μB. DFT often gives a metal weak moments that the real one lacks, so these may not be real.", "This is the lowest state found from 53 collinear starts. On the structure relaxed from parallel spins, rougher runs with fewer k-points give the states these energies in meV per Co, by the share of Co1–Co1 pairs that are opposed: parallel, 0; half at 3.62 Å and all at 7.05 Å (0.2 μB on only half of the Co), +4.7; half at 3.62 Å and none at 7.05 Å (0.3 μB on only half of the Co), +5.2; no moments, +6.1. With each relaxed and with the full k-points, the best other state lies 4.2 meV per Co higher.", "Band gap (rVV10): none, so it is a metal. The density of states at the Fermi level, averaged over about 0.1 eV, is 0.88 per eV per atom. Its spin polarisation is 1%, in favour of the minority spin."]}, "run_times": {"this_calculation": ["VASP, rVV10 single point, 49 runs (12 atoms): from 58 s (180 k-points, light settings) to 10 min (180 k-points, spin-polarised, light settings) on 16 vCPUs, summing to 3.7 h.", "VASP, rVV10 single point, 8 runs (24 atoms, spin-polarised, light settings): from 6.3 min to 9.5 min (both of those: 120 k-points) on 32 vCPUs, summing to 64 min.", "The learned potential PET-OMat, finite-difference Hessian to precondition DFT's relaxation, 4 runs: from 9 s to 10 s (both of those: 24 atoms) on 4 vCPUs, summing to 39 s.", "VASP, rVV10 relaxation (12 atoms, 144 k-points, spin-polarised, 4 steps): 10 min on 16 vCPUs (AMD EPYC).", "VASP, rVV10 relaxation, 3 runs (24 atoms, spin-polarised, 3 steps): from 37 min (96 k-points) to 78 min (192 k-points) on 32 vCPUs, summing to 2.6 h.", "VASP, rVV10 single point with band energies (12 atoms, 384 k-points, bands at 170 k-points, spin-polarised): 8.9 min on 16 vCPUs (AMD EPYC).", "Together these used 181 vCPU-hours."]}}